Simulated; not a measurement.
{"formula": "PbZnO3", "space_group": "R3c", "property": "refractive index and optical absorption", "method": {"name": "r²SCAN by independent particles, moved to HSE06's gap, without excitons, local fields, phonons or spin–orbit coupling", "program": "dft", "known_error": "In our tests on 54 crystals with direct gaps over 1.2 eV, it missed the refractive index measured below the gap by 3% on average, while Abbe numbers were about a quarter too high, and absorption near the edge was often only half the measured."}, "notes": ["The onsets share the error of HSE06's gap. In our tests on 31 oxides and halides of Zn, Cd, Ga, In, Ge, Sn or Sb, HSE06's gap was nearly always narrower than the measured one, by 0.55 eV on average.", "The remaining notes are on the crystal's structure and ground state.", "The gap of an oxide of Zn, Cd, In or tetravalent Sn in r²SCAN is often half the real one."], "caution": "Some of these results are doubtful; see the notes after them.", "structure": {"cell": {"a": 5.429, "c": 14.352}, "sites": [["Pb", "6a", 0, 0, 0], ["Zn", "6a", 0, 0, 0.218], ["O", "18b", 0.042, 0.3595, 0.2749]], "relaxed_in": "r²SCAN", "starting_structure": "a calculated one from the Materials Project"}, "values": {"refractive_index_at_long_wavelengths": 2.38, "electronic_permittivity": 5.66, "refractive_index_at_589_nm": 2.75, "refractive_index_at_589_nm_by_polarisation": {"across c": 2.76, "along c": 2.73}, "birefringence_at_long_wavelengths": 0.109, "birefringence_at_589_nm": 0.038, "abbe_number": null, "onset_of_direct_absorption_at_1_per_μm_eV": 1.94, "onset_above_band_gap_eV": 0.76, "onset_of_direct_absorption_at_10_per_μm_eV": 2.44, "direct_absorption_at_589_nm_per_μm": 3.8, "efficiency_of_an_ideal_solar_cell_0.5_μm_thick_by_direct_absorption_percent": 18.8}, "ground_state": {"method": "r²SCAN", "program": "dft", "energy_above_hull_meV_per_atom": 12, "magnetic_order": "none"}, "notes_on_the_results": {"notes": ["Every transition is moved up by 0.95 eV, which makes the least direct gap 1.17 eV, as in HSE06. That is also its band gap.", "The transition across r²SCAN's least direct gap, at Γ, is forbidden or nearly so: its Kane energy 2|p|²/m is under 0.01 eV. The first transition at that point whose mean Kane energy is 1 eV or more lies 0.96 eV higher.", "Direct absorption that is under 1 per μm, but can still matter in a thick piece, begins at the least direct gap of 1.17 eV.", "The polarisations' onsets lie close together: their spread, from where one reaches 1 per μm to where all do, is 0.03 eV.", "Up to 8 eV, the mean ε₂, smoothed, has peaks of 4.5 at 4.7 eV and 4.0 at 6.1 eV.", "Light of 589 nm lies above the direct gap, so the index there is the real part of a complex one, which we haven't tested and which can change fast with the wavelength. The mean index rises by 0.0334 from 656 to 486 nm, for an Abbe number of 52.4, which doesn't count, since the crystal absorbs at or near those wavelengths.", "Sunlight (AM1.5G) offers 41.2 mA/cm² above the band gap of 1.17 eV, of which a film 500 nm thick on a mirror, with no reflection at its front, absorbs 23.5. With only the radiative loss of a perfect absorber with that gap, a film's efficiency would be 18.8%. That is as uncertain as the absorption near the edge.", "The shift exceeds the gap that it corrects, so the strength of the absorption near the edge is uncertain. If p, d or f levels of Pb form a band edge, spin–orbit coupling mixes them, which can brighten a weak or forbidden transition, though not one that parity forbids."]}, "run_times": {"this_property": ["HSE06 single point with band energies (10 atoms, 5×5×5 k-mesh, bands at 3 k-points): 24 s on 16 vCPUs (AMD EPYC).", "r²SCAN single point with independent-particle optics, 2 runs (10 atoms, 320 k-points): 15 s (1 k-point for the optics, 13 empty bands) and 2.5 min (29 empty bands) on 4 vCPUs (AMD EPYC).", "Together these used 17 vCPU-minutes."]}}